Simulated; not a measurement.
{"title": "Solution and diffusion of H in amorphous TiN", "host": "amorphous TiN", "guest": "H", "method": "Plane-wave PAW DFT in VASP 6.6.1, as means over periodic cells of 100 to 120 atoms that learned potentials quenched. The learned potential PET-MAD-S 1.6 mapped the guest's sites and hops. r²SCAN chose among them, and relaxed the lowest site and the highest saddle. PBEsol and RPBE are single points on those structures, scaled to their own volumes of the host, and may themselves prefer others. The searches, relaxations and vibrations used 400 eV, the k-point (¼, ¼, ¼), Gaussian smearing of 0.15 eV and, for most elements, cheaper PAW files. The final single points used 500 eV, a shifted 2×2×2 mesh and smearing of 0.1 eV, extrapolated to none, with the files H_GW, N_GW_new, Ti_sv. Atoms were moved without spin. r²SCAN's final run was repeated from starting moments for the glass alone, and for another structure if that or a rough test of its own gained over 0.01 eV. The lower counts, and the other methods have no spin. r²SCAN favours moments, so a few μB in a cell needn't mean that the real glass is magnetic. The potential's own forces on the glass alone were subtracted from it, and we added weak springs against the glass's rearrangements, which it puts too low. Sites and tops were ranked by DFT's single points, less the potential's estimate of their further relaxation, and it also chose the steps of DFT's relaxations. The highest saddle was converged on DFT's forces, has a negative curvature along its mode, and was relaxed to both sides. The energies of the other sites and tops are r²SCAN's single points at structures that the potential relaxed, and so are too high, and can lie over the converged saddle. The chain's neighbours and jumps are all the potential's, and its sample of places is spread evenly over the potential's ranking.", "lab_check": "This sort of case hasn't been checked against measurements. For H in metallic glasses, the same calculation mostly gave barriers that were too high, by 30 to 80%, and too low a D.", "known_errors": "Six cells with H, O or F were repeated in r²SCAN in four ways: on a 3×3×3 mesh, at 600 eV with more exact PAW files, relaxed on the final settings, and in a second program (our DFT code). The activation energy of diffusion moved by at most 0.08 eV or 6%, and the solution energy by at most 0.03 eV or 14% for H, and 0.11 eV or 3% for O and F. The search can err by more. A harder map, from another seed, changed neither energy in three cells with H. In six with O or F it left the solution energy alone, and changed the activation energy by −7 to +3%, or once by −13% through a fall of the glass's own. In three with Cl it moved the solution energy by −0.9 to +0.2 eV (up to 70%), and the activation energy by −8 to +39%. Relaxing four more sites in DFT gave a lower total energy in 2 of 12 cells with O or F, by 8 and 24% of the activation energy, perhaps through falls of the glass's own. No other guest had these tests. They came before a further search, with the guest in each host atom's place, which a cell names if it had it. Between the cells of one glass, the activation energy of diffusion has a standard deviation of about 15%. The solution energy's is 0.06 eV for H in alloys and 0.2 eV in nitrides and carbides (of a typical 0.4 eV), 0.2 to 0.3 eV for N, O and F (about 10%), 0.3 to 0.4 eV for B, C and Cl (35 to 50%), and 0.2, 0.45 and 0.7 eV for He, S and Ar (about 20%). Br's is 0.7 eV, as large as its typical value. A smaller difference between two hosts may be chance.", "the_host": {"cells": "2 periodic cells with no surface, chosen from four or five for a low energy and no strong Bragg peak, though so small a cell can be partly ordered or demixed. Learned potentials quenched them from the melt (PET-MAD-S 1.6 at about 700 and 2000 K/ps), with springs to keep hot anions from pairing. The learned PET-MAD-S 1.6 annealed each briefly and kept whichever of 340 or more local disturbances, swaps of unlike atoms among them, lowered it, and r²SCAN relaxed it to about zero stress, in our DFT code, which also gave its density and modulus. Such a glass can still settle further, and a deposited film can be more porous, less pure or crystalline.", "atoms_in_a_cell": {"N": 60, "Ti": 60}, "density_g_cm3": 4.77, "rough_bulk_modulus_GPa": 200.0}, "definitions": "The guest is one added, neutral atom in a cell of fixed size. No atom is taken out, so a slow reaction with the film could end lower. Its solution energy is that of the lowest site found, over the glass and one atom's share of H₂ gas, in the same method. The activation energy of permeation is that of the highest saddle on the lowest chain of hops found that repeats without end, in whichever direction is easiest, from the same zero, and can be negative. That of diffusion is the difference of the two. Both are for a dilute guest that has found the lowest site, with no pores, surfaces or other guests, and none of the three includes vibrations. A chain restores the glass once in each period, so any easier way that leaves it changed, as by trading places with its atoms, is missed. Sites at which the potential shows that the glass has had a fall of its own aren't used. Where DFT still finds that the glass's moves at the site or the saddle lower it without the guest, that energy counts from the lower glass. The guest's own damage can hide such a fall, and none is taken out of the total energies of the chain and the other places. Vibrations are the guest's own, harmonic, with the host held, and at the saddle the two highest count. All three can be real there, since the unstable mode also moves the host. A zero-point term is to be added to its energy. D can be off by several orders of magnitude, and by most when cold. It's the chain's mean squared jump times the quantum harmonic rate from the lowest site over the highest saddle, with no tunnelling, no other sites filled and no other saddles. Its mean over the cells is geometric. A partial volume comes from the rise in pressure and the host's rough bulk modulus, and so does the estimated change at a relaxed volume, which isn't included in any value. Neighbours are at most 15% farther than the nearest atom, or 28% once each distance is divided by the sum of the two covalent radii. atoms_near gives the x, y and z from the guest, in Å, of the atoms within 3.4 Å. Charges are Bader's.", "means_over_the_cells": {"solution_energy_eV": {"r²SCAN": -0.71, "PBEsol": -0.76, "RPBE": -0.46}, "activation_energy_of_permeation_eV": {"r²SCAN": 1.3, "PBEsol": 1.01, "RPBE": 1.4}, "activation_energy_of_diffusion_eV": {"r²SCAN": 2.01, "PBEsol": 1.77, "RPBE": 1.87}, "zero-point_terms_eV": {"r²SCAN": {"solution_energy": 0.09, "activation_energy_of_permeation": 0.02, "activation_energy_of_diffusion": -0.08}}, "log10_of_D_in_m²_per_s": {"25 °C": {"r²SCAN": -39.3, "PBEsol": -35.2, "RPBE": -36.8, "spread": 4.1}, "100 °C": {"r²SCAN": -32.6, "PBEsol": -29.3, "RPBE": -30.7, "spread": 3.3}, "400 °C": {"r²SCAN": -20.8, "PBEsol": -18.9, "RPBE": -19.7, "spread": 1.8}}, "log10_of_the_ideal_gas's_pressure_in_bar_that_half_fills_the_lowest_site": {"25 °C": {"r²SCAN": -15.4, "PBEsol": -17.3, "RPBE": -7.1, "spread": 10.2}, "100 °C": {"r²SCAN": -10.9, "PBEsol": -12.4, "RPBE": -4.3, "spread": 8.1}, "400 °C": {"r²SCAN": -2.8, "PBEsol": -3.7, "RPBE": 0.8, "spread": 4.5}}}, "methods_agree_on_the_sign_of": {"solution_energy": true, "activation_energy_of_permeation": true}, "methods'_spread_as_a_%_of_the_activation_energy_of_diffusion": 12, "by_cell": {"cell 1": {"search": "On the potential, 441 starts, 100 shakes of the lower sites and 299 rough paths gave sites at 149 places over 1 Å apart, and 56 saddles. No saddles were found to join 4 of the paths that were refined, which count by their highest points. Of its 192 minima, 1 wasn't used, as the glass there had made a move that, on the potential, also lowers it without the guest.", "solution_energy_eV": {"r²SCAN": -0.72, "PBEsol": -0.86, "RPBE": -0.55}, "activation_energy_of_permeation_eV": {"r²SCAN": 1.33, "PBEsol": 1.06, "RPBE": 1.43}, "activation_energy_of_diffusion_eV": {"r²SCAN": 2.05, "PBEsol": 1.92, "RPBE": 1.98}, "r²SCAN": {"lowest_site": {"neighbours_Å": "Ti 1.91, Ti 1.93, Ti 2.02, Ti 2.02", "charge_e": -0.67, "cell's_moment_μB": {"with_the_guest": 0.0, "glass_alone": 0.0}, "wavenumbers_per_cm": "1040, 1224, 1326", "partial_volume_Å³": 3.0, "estimated_change_at_a_relaxed_volume_eV": -0.01, "host's_largest_move_Å": "Ti 1.20", "without_the_guest": "the glass relaxes to another state, at +0.06 eV on the searches' settings", "atoms_near": "Ti -1.71 -0.16 0.84; Ti 0.18 1.78 -0.74; Ti 0.53 0.21 1.94; Ti -0.01 -1.10 -1.70; N -1.81 1.67 -0.12; N -0.27 -1.72 1.86; N 1.87 -1.55 -0.91; N 1.05 2.04 1.24; N 0.68 0.68 -2.53; Ti 1.07 -2.73 0.60; N -1.21 0.73 2.74; Ti -0.91 2.68 1.62; N -1.82 -0.82 -2.69; N -0.57 -3.27 -0.67; Ti -2.90 0.54 -1.67"}, "highest_saddle": {"neighbours_Å": "N 1.31, N 1.37, Ti 2.07, Ti 2.13, Ti 2.36, Ti 2.54, Ti 2.58", "charge_e": 0.39, "cell's_moment_μB": {"with_the_guest": 0.0, "glass_alone": 0.0}, "wavenumbers_per_cm": "1453i, 1224, 1274", "partial_volume_Å³": 1.9, "estimated_change_at_a_relaxed_volume_eV": -0.01, "host's_largest_move_Å": "N 0.51", "without_the_guest": "the glass relaxes back", "atoms_near": "N 0.74 0.44 -0.99; N -1.16 -0.34 0.65; Ti -0.88 1.76 -0.66; Ti -1.30 -1.16 -1.23; Ti 1.39 -1.44 -1.26; N 1.99 -1.13 0.91; N 0.17 2.15 1.24; Ti 2.05 0.98 1.14; Ti -0.71 0.72 2.37; N -0.20 -2.77 -0.39; N -1.73 0.62 -2.27; Ti -1.25 -2.37 1.42; Ti 0.19 0.65 -3.01"}, "total_energies_over_the_lowest_site's_on_the_searches'_settings_eV": {"an_even_sample_of_the_places": [["3 Ti", 0.51], ["1 N, 2 Ti", 1.19], ["3 Ti", 1.21], ["3 Ti", 1.6], ["1 N, 3 Ti", 1.83], ["1 N, 3 Ti", 1.96], ["1 N, 4 Ti", 2.3], ["1 N, 4 Ti", 2.52], ["1 N, 3 Ti", 2.87], ["1 N, 3 Ti", 3.18]], "one_period_of_the_chain": [{"from": "1 N, 2 Ti", "site_eV": 1.13, "jump_Å": 1.5, "through": "2 N, 5 Ti", "converged_saddle_eV": 2.04}, {"from": "1 N, 4 Ti", "site_eV": 1.74, "jump_Å": 1.8, "through": "1 N, 2 Ti", "top_eV": 1.98}, {"from": "1 N, 4 Ti", "site_eV": 1.95, "jump_Å": 0.8, "saddle": "none on the potential"}, {"from": "3 Ti", "site_eV": 0.93, "jump_Å": 3.1, "through": "2 Ti", "top_eV": 1.07}, {"from": "4 Ti", "site_eV": 0.63, "jump_Å": 1.1, "through": "3 Ti", "top_eV": 0.78}, {"from": "3 Ti", "site_eV": 0.77, "jump_Å": 2.6, "through": "1 N, 3 Ti", "rough_path's_top_eV": 1.87}, {"from": "1 N, 3 Ti", "site_eV": 1.78, "jump_Å": 2.2, "through": "1 N, 4 Ti", "rough_path's_top_eV": 1.86}, {"from": "3 Ti", "site_eV": 1.01, "jump_Å": 1.8, "through": "3 Ti", "top_eV": 1.48}, {"from": "3 Ti", "site_eV": 1.34, "jump_Å": 1.9, "through": "2 Ti", "top_eV": 1.6}, {"from": "3 Ti", "site_eV": 0.51, "jump_Å": 1.6, "through": "2 Ti", "top_eV": 0.83}, {"from": "4 Ti", "site_eV": 0.25, "jump_Å": 0.2, "through": "4 Ti", "top_eV": 0.36}, {"from": "4 Ti", "site_eV": 0.18, "jump_Å": 2.8, "through": "2 Ti", "rough_path's_top_eV": 0.84}, {"from": "3 Ti", "site_eV": 0.42, "jump_Å": 1.3, "through": "3 Ti", "top_eV": 0.65}, {"from": "4 Ti", "site_eV": 0.55, "jump_Å": 2.6, "through": "2 Ti", "top_eV": 2.01}, {"from": "3 Ti", "site_eV": 1.01, "jump_Å": 1.3, "through": "3 Ti", "top_eV": 1.0}, {"from": "1 N, 4 Ti", "site_eV": 0.67, "jump_Å": 2.5, "through": "1 N, 3 Ti", "top_eV": 1.92}, {"from": "1 N, 2 Ti", "site_eV": 1.19, "jump_Å": 3.4, "through": "1 N, 3 Ti", "top_eV": 1.87}, {"from": "3 Ti", "site_eV": 0.41, "jump_Å": 1.6, "through": "1 N, 2 Ti", "top_eV": 1.47}, {"from": "1 N, 2 Ti", "site_eV": 1.25, "jump_Å": 1.2, "through": "2 N, 7 Ti", "top_eV": 1.87}]}}}, "cell 2": {"search": "On the potential, 445 starts, 100 shakes of the lower sites and 469 rough paths gave sites at 143 places over 1 Å apart, and 55 saddles. No saddles were found to join 4 of the paths that were refined, which count by their highest points.", "solution_energy_eV": {"r²SCAN": -0.69, "PBEsol": -0.66, "RPBE": -0.38}, "activation_energy_of_permeation_eV": {"r²SCAN": 1.28, "PBEsol": 0.96, "RPBE": 1.38}, "activation_energy_of_diffusion_eV": {"r²SCAN": 1.97, "PBEsol": 1.62, "RPBE": 1.75}, "r²SCAN": {"lowest_site": {"neighbours_Å": "Ti 1.85, Ti 1.90, Ti 1.91", "charge_e": -0.56, "cell's_moment_μB": {"with_the_guest": 0.0, "glass_alone": 0.0}, "wavenumbers_per_cm": "1097, 1250, 1491", "partial_volume_Å³": 0.5, "estimated_change_at_a_relaxed_volume_eV": 0.0, "host's_largest_move_Å": "Ti 0.04", "without_the_guest": "the glass relaxes back", "atoms_near": "Ti 0.55 0.22 1.75; Ti 0.08 -1.87 -0.30; Ti 1.44 0.28 -1.23; N 0.01 -0.78 -2.29; N 2.22 0.83 0.62; N 1.25 -1.75 1.35; N -1.29 -0.69 2.09; N 0.36 2.14 -1.44; N -2.18 1.01 -1.05; N -2.08 -1.68 -0.26; N -0.28 2.18 1.77; Ti -1.31 2.52 0.11; Ti -2.87 -0.11 0.68; Ti -1.99 -0.92 -2.06; Ti 1.44 2.72 0.22; Ti -0.89 1.36 -2.74; Ti 3.01 -1.32 0.54"}, "highest_saddle": {"neighbours_Å": "N 1.40, Ti 1.78, Ti 2.26", "charge_e": -0.1, "cell's_moment_μB": {"with_the_guest": 0.0, "glass_alone": 0.0}, "wavenumbers_per_cm": "1272i, 833, 1549", "partial_volume_Å³": 1.1, "estimated_change_at_a_relaxed_volume_eV": 0.0, "host's_largest_move_Å": "Ti 0.20", "without_the_guest": "the glass relaxes back", "atoms_near": "N -1.24 -0.58 0.29; Ti -0.76 -0.06 -1.61; Ti 1.19 1.91 -0.20; Ti -0.39 -2.22 0.94; N -0.19 1.81 -1.64; N 2.05 0.72 1.15; N 1.45 -2.07 0.43; N -0.18 2.28 1.22; Ti 0.60 0.86 2.44; Ti 2.19 -1.39 -1.24; Ti -1.67 2.35 -0.26; N 0.48 -1.46 -2.53; N 2.61 0.48 -1.82; Ti -2.34 -0.37 2.21; Ti 2.53 -1.18 1.79"}, "total_energies_over_the_lowest_site's_on_the_searches'_settings_eV": {"an_even_sample_of_the_places": [["4 Ti", 0.72], ["3 Ti", 0.97], ["1 N, 3 Ti", 1.62], ["3 Ti", 1.31], ["1 N, 3 Ti", 1.69], ["1 N, 4 Ti", 1.93], ["1 N, 2 Ti", 2.12], ["1 N, 3 Ti", 2.23], ["1 N, 4 Ti", 2.59], ["1 N, 3 Ti", 2.82]], "one_period_of_the_chain": [{"from": "3 Ti", "site_eV": 0.97, "jump_Å": 1.8, "through": "1 N, 2 Ti", "converged_saddle_eV": 1.97}, {"from": "1 N, 3 Ti", "site_eV": 1.24, "jump_Å": 2.2, "through": "1 N, 3 Ti", "top_eV": 1.89}, {"from": "4 Ti", "site_eV": 0.31, "jump_Å": 0.1, "through": "4 Ti", "top_eV": 0.46}, {"from": "4 Ti", "site_eV": 0.63, "jump_Å": 2.3, "through": "3 Ti", "top_eV": 1.61}, {"from": "1 N, 4 Ti", "site_eV": 1.52, "jump_Å": 2.6, "through": "3 Ti", "top_eV": 1.81}, {"from": "3 Ti", "site_eV": 0.42, "jump_Å": 0.1, "through": "3 Ti", "top_eV": 0.22}, {"from": "3 Ti", "site_eV": 0.03, "jump_Å": 3.2, "through": "4 Ti", "top_eV": 1.15}, {"from": "1 N, 4 Ti", "site_eV": 0.73, "jump_Å": 2.1, "through": "1 N, 4 Ti", "top_eV": 1.22}, {"from": "4 Ti", "site_eV": 1.02, "jump_Å": 2.5, "through": "1 N, 3 Ti", "top_eV": 1.7}, {"from": "1 N, 3 Ti", "site_eV": 1.54, "jump_Å": 1.3, "through": "3 Ti", "top_eV": 1.51}, {"from": "3 Ti", "site_eV": 1.07, "jump_Å": 2.3, "through": "1 N, 4 Ti", "top_eV": 1.57}, {"from": "1 N, 4 Ti", "site_eV": 1.49, "jump_Å": 2.4, "through": "1 N, 2 Ti", "top_eV": 1.97}, {"from": "2 Ti", "site_eV": 1.5, "jump_Å": 0.5, "through": "1 N, 2 Ti", "top_eV": 1.85}, {"from": "1 N, 3 Ti", "site_eV": 1.4, "jump_Å": 1.0, "through": "1 N, 4 Ti", "top_eV": 2.0}, {"from": "3 Ti", "site_eV": 1.3, "jump_Å": 1.2, "through": "1 N, 3 Ti", "top_eV": 1.52}, {"from": "3 Ti", "site_eV": 1.49, "jump_Å": 1.2, "saddle": "none on the potential"}, {"from": "4 Ti", "site_eV": 0.96, "jump_Å": 0.3, "through": "4 Ti", "top_eV": 1.06}, {"from": "4 Ti", "site_eV": 0.97, "jump_Å": 1.3, "through": "1 N, 3 Ti", "top_eV": 1.44}, {"from": "1 N, 3 Ti", "site_eV": 1.48, "jump_Å": 1.2, "saddle": "none on the potential"}, {"from": "1 N, 3 Ti", "site_eV": 0.97, "jump_Å": 2.6, "through": "3 Ti", "top_eV": 1.58}]}}}}, "run_times": ["r²SCAN relaxation of the glass alone, in VASP, 2 runs (120 atoms): 618 to 642 s each on 16 vCPUs (AMD EPYC, Intel Xeon).", "a map of the guest's sites and hops on the learned potential PET-MAD-S 1.6, 2 runs (121 atoms): 3,459 to 4,219 s each on 32 vCPUs (AMD EPYC).", "r²SCAN single points, relaxations and vibrations at the guest's sites, in VASP, 2 runs (121 atoms): 2,789 to 3,003 s each on 32 vCPUs (AMD EPYC, Intel Xeon).", "final r²SCAN single point without spin, in VASP, 6 runs (120 to 121 atoms): 1,067 to 1,608 s each on 32 vCPUs (AMD EPYC, Intel Xeon).", "final r²SCAN single point with spin, in VASP, 2 runs (120 atoms): 1,602 to 3,485 s each on 32 vCPUs (AMD EPYC, Intel Xeon).", "r²SCAN single points with and without spin, in VASP, 4 runs (121 atoms): 759 to 1,156 s each on 16 vCPUs (AMD EPYC).", "final PBEsol single point without spin, in VASP, 6 runs (120 to 121 atoms): 411 to 624 s each on 32 vCPUs (AMD EPYC, Intel Xeon).", "final RPBE single point without spin, in VASP, 6 runs (120 to 121 atoms): 463 to 559 s each on 32 vCPUs (AMD EPYC, Intel Xeon).", "r²SCAN relaxation of the glass with its guest taken out, in VASP, 4 runs (120 atoms): 726 to 1,147 s each on 16 vCPUs (AMD EPYC, Intel Xeon).", "r²SCAN single points, saddles and vibrations along the guest's chains of hops, in VASP, 2 runs (121 atoms): 5,940 to 7,697 s each on 32 vCPUs (AMD EPYC).", "r²SCAN single points of the guest's gas or crystal, in VASP (2 atoms): 302 s on 16 vCPUs (AMD EPYC).", "PBEsol single points of the guest's gas or crystal, in VASP (2 atoms): 202 s on 16 vCPUs (AMD EPYC).", "RPBE single points of the guest's gas or crystal, in VASP (2 atoms): 217 s on 16 vCPUs (AMD EPYC)."]}